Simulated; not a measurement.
{"property": "hyperfine couplings of a paramagnetic defect, as ESR and ENDOR would see them", "host": "silicon", "formula": "Si", "defect": "Sn on a site of Si next to an interstitial F", "symbol": "Sn_Si–F_i", "charge": 0, "spin_S": "1/2", "method": "Every coupling is calculated by DFT, and not measured, in the plane-wave PAW program VASP 6.6.1 (a patched build), with the tensors as in Szász, Hornos, Marsman and Gali (Phys. Rev. B 88, 075202). Each is under its method's name: the screened hybrid HSE06; DD-PBE0, an unscreened hybrid with a share of 1/ε∞ = 0.089 of exact exchange (with ε∞ from HSE06 in our DFT code); the meta-GGA r²SCAN; or the GGA PBEsol. With less exact exchange a trapped carrier tends to spread further. The cell has 216 sites, on r²SCAN's lattice from our DFT code, with the Γ point alone, a cutoff of 400 eV and the PAW files F, Si_GW and Sn_d_GW. The starting structure and the spin came from an earlier search over sites, shapes and spins, in r²SCAN and HSE06 in our DFT code. HSE06 relaxed it at that spin, aiming at forces under 0.05 eV/Å. Each method was then made self-consistent at that one structure and spin, from HSE06's orbitals. To show the one k-point's error, which is probably smaller in the hybrids, PBEsol was also run on a 2×2×2 Monkhorst–Pack mesh. The contact term includes VASP's perturbative term for the core's polarisation at F, which VASP finds with a GGA's potential in every method. It leaves out the frozen core's polarisation at Si and Sn. The calculation is scalar-relativistic, with no spin–orbit coupling, and so has no g shift and no orbital term. It has no vibrations either. Nuclear spins, moments and abundances are from EasySpin's table, after Stone (IAEA INDC(NDS)-0658 and 0650).", "lab_check": "For nuclei other than transition-metal guests' own, the method passed its check against 73 measured couplings of 45 centres: HSE06's median error in a coupling's size was 7%, with 65 within 30%. DD-PBE0's was 7%, r²SCAN's 10% and PBEsol's 19%. HSE06's median error in 16 measured quadrupole couplings' sizes was 8%, and 58 of 71 centres had the point group of their source's model. Signs weren't checked, and many of the measured values were read from abstracts or from others' tables. Another 8 measured centres have no finished calculation.", "known_error": "In tests in HSE06 on a few centres, the largest coupling of the atom with the most spin changed by up to 7% in a cell twice as large (5 centres, in SiC, AlN, Si₃N₄ and HfO₂), by up to 3% with a higher cutoff and finer grids (9 centres), and by under 1% when relaxed further (10). In the first two of those tests, weaker couplings changed by up to 11% and 6%. All of those were at the Γ point. For five more centres in smaller cells of InGaZnO₄, In₂O₃ and ZnO, three of them at a mean-value point, the higher cutoff and finer grids changed none by over 4%. In narrower gaps the spin reaches further, and the errors are larger: for Se⁺ in Si, in PBEsol, 512 sites on a mesh changed the nearest Si's coupling by about 20%, and a weaker one by over a factor of two. Each PAW file was tested on a few small radicals or free ions, against all-electron X2C in PySCF in the same functional, with the coupling's operator by our own code. Each isotope below has VASP's error in a for the worst test with s-like spin, and for the worst with pure p or d spin, whose a comes from polarisation alone, where there was such a test. Those errors are percentages of the all-electron HSE06 value, and a positive one lies on the side away from zero. With p or d spin, much of r²SCAN's and PBEsol's difference from HSE06 in a is this error in the core's treatment, so b and the atoms' spins compare the functionals more fairly. The field gradients weren't tested in that way. Quadrupole couplings of B, Zn, Ga, Ge and In may be somewhat off. Searching 61 defects again, with three times the random moves, found a lower state at 7 of their 183 stable charges (4%).", "definitions": "Couplings are for H = S·A·I, with the state's whole spin S, and include the sign of the isotope's magnetic moment. The isotropic part a is the contact term. The axial part b is half of the dipolar principal value of largest size, so an axial tensor has a + 2b along its axis and a − b across it. At g = 2, 28.0 MHz splits a line by 1 mT. Vzz is the electric field gradient's principal value of largest size, and η is |Vxx − Vyy|/|Vzz|. In the methods other than HSE06, b and Vzz are from the principal values whose axes lie nearest to HSE06's. An atom's spin is the net spin, in electrons, of all the space that is nearer to it than to any other atom, so a vacancy's is shared among its neighbours. The parts by angular momentum are those within its PAW sphere, which misses much of a diffuse orbital and can take in some of a neighbour's. Places are in Å from the defect's middle. They and the axes are in the Cartesian frame of the primitive cell below. A small v is a vacancy.", "notes": ["In the search this charge was never the lowest, at any Fermi level in the gap, so it would be seen only out of equilibrium, as after light or irradiation.", "In HSE06 19% of the net spin lies on the half of the cell's atoms that are furthest from the defect and from its main spins, so its couplings probably depend on the cell's size.", "In PBEsol on the mesh a level is partly filled, or a filled one lies above an empty one, so there the state isn't a gapped ground state at this spin."], "structure_in_HSE06": {"in_words": "One Sn lies 0.99 Å from a 4-fold site of Si, with 1 F at 2.20 Å and 5 Si at 2.51 to 3.22 Å. One F lies between the sites, with 1 Si at 1.66 Å and 1 Sn at 2.20 Å. Those two atoms are 2.20 Å apart.", "atoms_as_element_x_y_z_spin": ["Sn -0.69 0.60 0.61 0.17", "F 0.69 -0.60 -0.61 0.02", "Si 1.55 -1.61 -1.60 0.01", "Si -1.66 -1.49 1.59 0.04", "Si -1.66 1.58 -1.48 0.04", "Si 1.40 1.59 1.60 0.04", "Si 2.72 0.02 -2.79 0.00", "Si 2.72 -2.80 0.02 0.00", "Si -0.10 -2.77 -2.76 0.00", "Si -2.93 2.84 0.02 0.02", "Si -2.92 0.02 2.85 0.02", "Si -0.10 2.85 2.87 0.02"]}, "spin_on_all_atoms_by_element": {"HSE06": {"F": 0.02, "Si": 0.81, "Sn": 0.17}, "DD-PBE0": {"F": 0.02, "Si": 0.83, "Sn": 0.14}, "r²SCAN": {"F": 0.02, "Si": 0.83, "Sn": 0.15}, "PBEsol": {"F": 0.02, "Si": 0.87, "Sn": 0.12}, "PBEsol on the mesh": {"F": 0.02, "Si": 0.85, "Sn": 0.13}}, "isotopes": {"¹¹⁹Sn": {"I": "1/2", "γ/2π_MHz/T": -15.966, "natural_abundance_percent": 8.59, "tests_on_radicals": {"with s-like spin": {"all_electron_a_in_HSE06_MHz": -4108, "VASP's_error_percent": {"HSE06": -2, "r²SCAN": -3, "PBEsol": 4}}, "with pure p spin": {"all_electron_a_in_HSE06_MHz": -1134, "VASP's_error_percent": {"HSE06": -9, "r²SCAN": -22, "PBEsol": 8}}, "VASP's_error_in_b_in_HSE06_percent": 0}}, "¹⁹F": {"I": "1/2", "γ/2π_MHz/T": 40.078, "natural_abundance_percent": 100.0, "tests_on_radicals": {"with s-like spin": {"all_electron_a_in_HSE06_MHz": 999, "VASP's_error_percent": {"HSE06": -1, "r²SCAN": 7, "PBEsol": 0}}, "with pure p spin": {"all_electron_a_in_HSE06_MHz": 153, "VASP's_error_percent": {"HSE06": 32, "r²SCAN": 205, "PBEsol": 59}}, "VASP's_error_in_b_in_HSE06_percent": 1}}, "²⁹Si": {"I": "1/2", "γ/2π_MHz/T": -8.465, "natural_abundance_percent": 4.6832, "tests_on_radicals": {"with s-like spin": {"all_electron_a_in_HSE06_MHz": -416, "VASP's_error_percent": {"HSE06": 1, "r²SCAN": -5, "PBEsol": 2}}, "with pure p spin": {"all_electron_a_in_HSE06_MHz": -145, "VASP's_error_percent": {"HSE06": 3, "r²SCAN": -15, "PBEsol": 8}}, "VASP's_error_in_b_in_HSE06_percent": -1}}}, "about_the_shells": "No symmetry was imposed on the runs. The approximate point group has those of the crystal's operations that keep the nearby atoms within 0.07 Å (0.2 Å in a flexible network, if its bonds match), and the main spins and their couplings within 15%, in HSE06 or on a mesh if one was run. Spins and tensors are averaged over it, since the supercell and its k-point often have less symmetry than the defect. Where they split like nuclei by more than that, the group found is too low. A shell is the nuclei of one element that lie about as far from the defect's middle and whose principal values match within about 5% of the largest, by symmetry or by chance. Its values are their mean, and its place, neighbours and axis are those of one of them. Only the defect's own atoms, those with the most spin and the most strongly coupled are given, and none that lies nearly as close to the defect's image in the next cell. The values are for one frozen structure, whose spin can be gathered on fewer atoms than ESR finds. A real centre that hops or tunnels between like distortions shows their average, and one on another of the host's sites may differ.", "approximate_point_group": "Cs", "shells": [{"nucleus": "¹¹⁹Sn", "count": 1, "role": "the defect's own and the one with the most spin in HSE06", "place_Å": "-0.69 0.60 0.61", "neighbours": "1 F at 2.20 Å and 3 Si at 2.51 Å", "spin_on_each_atom": {"HSE06": 0.169, "DD-PBE0": 0.144, "r²SCAN": 0.15, "PBEsol": 0.115, "PBEsol on the mesh": 0.126}, "spin_in_its_sphere_in_HSE06": {"s": 0.025, "p": 0.078, "d": 0.008, "f": 0.001}, "isotropic_a_MHz": {"HSE06": -975, "DD-PBE0": -884, "r²SCAN": -893, "PBEsol": -821, "PBEsol on the mesh": -753}, "axial_b_MHz": {"HSE06": -157, "DD-PBE0": -134, "r²SCAN": -142, "PBEsol": -104, "PBEsol on the mesh": -117}, "principal_values_in_HSE06_MHz": [-1290, -818, -817], "axis_of_b_in_HSE06": "0.59 -0.57 -0.57"}, {"nucleus": "¹⁹F", "count": 1, "role": "the defect's own", "place_Å": "0.69 -0.60 -0.61", "from_the_nearest_atom_with_the_most_spin_Å": 2.2, "neighbours": "1 Si at 1.66 Å and 1 Sn at 2.20 Å", "spin_on_each_atom": {"HSE06": 0.024, "DD-PBE0": 0.021, "r²SCAN": 0.021, "PBEsol": 0.018, "PBEsol on the mesh": 0.022}, "spin_in_its_sphere_in_HSE06": {"s": 0.002, "p": 0.002}, "isotropic_a_MHz": {"PBEsol": 157, "PBEsol on the mesh": 226}, "core's_part_of_a_in_HSE06_MHz": 0.42, "axial_b_MHz": {"HSE06": 6.4, "DD-PBE0": 6.18, "r²SCAN": 5.05, "PBEsol": 5.73, "PBEsol on the mesh": 4.24}, "principal_values_in_HSE06_MHz": [243, 224, 224], "axis_of_b_in_HSE06": "0.64 -0.54 -0.54"}, {"nucleus": "²⁹Si", "count": 1, "place_Å": "1.40 1.59 1.60", "from_the_nearest_atom_with_the_most_spin_Å": 2.51, "neighbours": "3 Si at 2.33 Å and 1 Sn at 2.51 Å", "spin_on_each_atom": {"HSE06": 0.044, "DD-PBE0": 0.041, "r²SCAN": 0.043, "PBEsol": 0.036, "PBEsol on the mesh": 0.035}, "spin_in_its_sphere_in_HSE06": {"s": 0.005, "p": 0.011, "d": 0.002}, "isotropic_a_MHz": {"HSE06": -42.8, "DD-PBE0": -36.7, "r²SCAN": -40.8, "PBEsol": -29.3, "PBEsol on the mesh": -25.8}, "axial_b_MHz": {"HSE06": -3.44, "DD-PBE0": -3.27, "r²SCAN": -3.36, "PBEsol": -2.92, "PBEsol on the mesh": -2.85}, "principal_values_in_HSE06_MHz": [-49.7, -39.7, -39.1], "axis_of_b_in_HSE06": "0.80 0.43 0.43"}, {"nucleus": "²⁹Si", "count": 2, "place_Å": "-1.66 -1.49 1.59", "from_the_nearest_atom_with_the_most_spin_Å": 2.51, "neighbours": "3 Si at 2.33 to 2.34 Å and 1 Sn at 2.51 Å", "spin_on_each_atom": {"HSE06": 0.04, "DD-PBE0": 0.038, "r²SCAN": 0.039, "PBEsol": 0.033, "PBEsol on the mesh": 0.033}, "spin_in_its_sphere_in_HSE06": {"s": 0.004, "p": 0.009, "d": 0.002}, "isotropic_a_MHz": {"HSE06": -38.6, "DD-PBE0": -33.2, "r²SCAN": -36.6, "PBEsol": -26.4, "PBEsol on the mesh": -23.0}, "axial_b_MHz": {"HSE06": -2.85, "DD-PBE0": -2.73, "r²SCAN": -2.76, "PBEsol": -2.44, "PBEsol on the mesh": -2.46}, "principal_values_in_HSE06_MHz": [-44.3, -36.1, -35.4], "axis_of_b_in_HSE06": "0.40 0.82 -0.40"}, {"nucleus": "²⁹Si", "count": 2, "place_Å": "-4.27 4.18 -1.34", "from_the_nearest_atom_with_the_most_spin_Å": 5.42, "neighbours": "4 Si at 2.33 to 2.36 Å", "spin_on_each_atom": {"HSE06": 0.019, "DD-PBE0": 0.018, "r²SCAN": 0.019, "PBEsol": 0.016, "PBEsol on the mesh": 0.017}, "spin_in_its_sphere_in_HSE06": {"s": 0.004, "p": 0.006}, "isotropic_a_MHz": {"HSE06": -38.6, "DD-PBE0": -35.5, "r²SCAN": -36.8, "PBEsol": -32.4, "PBEsol on the mesh": -31.5}, "axial_b_MHz": {"HSE06": -1.76, "DD-PBE0": -1.58, "r²SCAN": -1.73, "PBEsol": -1.34, "PBEsol on the mesh": -1.43}, "principal_values_in_HSE06_MHz": [-42.1, -37.0, -36.7], "axis_of_b_in_HSE06": "-0.64 0.64 -0.42"}, {"nucleus": "²⁹Si", "count": 1, "place_Å": "1.26 4.19 4.20", "from_the_nearest_atom_with_the_most_spin_Å": 5.44, "neighbours": "4 Si at 2.33 to 2.36 Å", "spin_on_each_atom": {"HSE06": 0.017, "DD-PBE0": 0.015, "r²SCAN": 0.017, "PBEsol": 0.014, "PBEsol on the mesh": 0.015}, "spin_in_its_sphere_in_HSE06": {"s": 0.004, "p": 0.005}, "isotropic_a_MHz": {"HSE06": -33.6, "DD-PBE0": -31.1, "r²SCAN": -32.1, "PBEsol": -28.7, "PBEsol on the mesh": -27.9}, "axial_b_MHz": {"HSE06": -1.52, "DD-PBE0": -1.36, "r²SCAN": -1.49, "PBEsol": -1.12, "PBEsol on the mesh": -1.22}, "principal_values_in_HSE06_MHz": [-36.7, -32.3, -32.0], "axis_of_b_in_HSE06": "0.40 0.65 0.65"}, {"nucleus": "²⁹Si", "count": 3, "place_Å": "-4.20 -1.33 -1.32", "from_the_nearest_atom_with_the_most_spin_Å": 4.45, "neighbours": "4 Si at 2.36 Å", "spin_on_each_atom": {"HSE06": 0.005, "DD-PBE0": 0.005, "r²SCAN": 0.005, "PBEsol": 0.006, "PBEsol on the mesh": 0.005}, "spin_in_its_sphere_in_HSE06": {"s": 0.003}, "isotropic_a_MHz": {"HSE06": -30.4, "DD-PBE0": -31.5, "r²SCAN": -31.9, "PBEsol": -32.7, "PBEsol on the mesh": -26.0}, "axial_b_MHz": {"HSE06": 0.24, "DD-PBE0": 0.22, "r²SCAN": 0.28, "PBEsol": 0.18, "PBEsol on the mesh": 0.14}, "principal_values_in_HSE06_MHz": [-30.8, -30.4, -29.9], "axis_of_b_in_HSE06": "0.00 -0.71 0.71"}, {"nucleus": "²⁹Si", "count": 2, "place_Å": "-2.93 2.84 0.02", "from_the_nearest_atom_with_the_most_spin_Å": 3.22, "neighbours": "4 Si at 2.33 to 2.37 Å", "spin_on_each_atom": {"HSE06": 0.022, "DD-PBE0": 0.02, "r²SCAN": 0.019, "PBEsol": 0.018, "PBEsol on the mesh": 0.019}, "spin_in_its_sphere_in_HSE06": {"s": 0.003, "p": -0.002, "d": 0.003}, "isotropic_a_MHz": {"HSE06": -29.2, "DD-PBE0": -26.0, "r²SCAN": -27.3, "PBEsol": -22.0, "PBEsol on the mesh": -24.4}, "axial_b_MHz": {"HSE06": 0.54, "DD-PBE0": 0.32, "r²SCAN": 0.62, "PBEsol": 0.1, "PBEsol on the mesh": 0.13}, "principal_values_in_HSE06_MHz": [-29.9, -29.7, -28.2], "axis_of_b_in_HSE06": "-0.58 0.58 -0.56"}], "agreement_between_methods": {"about": "Each is against HSE06. The overlap is 1 − Σ|s − s′|/Σ(|s| + |s′|) over all atoms, and is 1 where their spins are the same. The counts and the mean are over the shells above that have a principal value of 5 MHz or more in HSE06, and the mean is of the changes' sizes, in the principal value whose axis lies nearest to that of HSE06's largest.", "DD-PBE0": {"overlap_of_the_atoms'_spins": 0.95, "shells_with_the_same_sign_of_a": "8 of 8", "same_strongest_shell": true, "mean_change_in_the_largest_principal_value_percent": 10}, "r²SCAN": {"overlap_of_the_atoms'_spins": 0.96, "shells_with_the_same_sign_of_a": "8 of 8", "same_strongest_shell": true, "mean_change_in_the_largest_principal_value_percent": 7}, "PBEsol": {"overlap_of_the_atoms'_spins": 0.88, "shells_with_the_same_sign_of_a": "8 of 8", "same_strongest_shell": true, "mean_change_in_the_largest_principal_value_percent": 22}}, "host_crystal": {"space_group": "Fd-3m", "primitive_cell_Å": ["0.0000 2.7221 -2.7221", "-2.7221 -2.7221 0.0000", "0.0000 2.7221 2.7221"], "supercell_matrix": [[-3, -6, -3], [-3, 0, 3], [-3, 0, -3]], "nearest_image_Å": 16.3}, "run_times": ["a rough start in PBEsol or PBEsol+U, an HSE06 relaxation, and the couplings in HSE06 and then in the three other methods, and in PBEsol on a mesh, in VASP (217 atoms): 9,220 s on 32 vCPUs (AMD EPYC)."]}